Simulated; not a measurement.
{"formula": "CaYCuS3", "space_group": "Cmcm", "property": "surface energy and band edges", "of": {"face": "(0 0 1)", "termination": "half a plane of CaCuS, with S at 1.78 Å beneath it as cut"}, "method": {"name": "r²SCAN on a slab, with HSE06 for the band edges that are marked so", "program": "dft", "known_error": "In our tests on ten faces, ionisation energies were on average 0.4 eV off in HSE06 and 0.8 in r²SCAN, and up to 1.1 and 1.7 too low (MgO), and seven faces' affinities 0.3 and 0.4 eV off on average, and up to 0.9 and 1.2; the surface energy is untested."}, "notes": ["The band edges are the crystal's own, and leave out the face's states in the gap.", "The cut leaves half of one plane on each side, and a face that ends in a whole plane can have very different values.", "The cut breaks 8.3 Ca–S (2.94 Å), 4.1 Cu–S (2.31 Å) and 4.1 Y–S (2.78 Å) bonds per nm², besides 8.3 Y–Cu (3.22 Å) and 4.1 Ca–S (3.64 Å) contacts, for the two new faces together.", "The slab is bare and stoichiometric. A learned potential (PET-OMat) chose its cut and starting positions, from which r²SCAN relaxed it, with its middle held. A reconstruction may have been missed.", "The remaining notes are on the crystal's structure and ground state.", "r²SCAN puts Cu's and Ag's filled d levels too high, so such a compound's gap is typically 0.6 to 1.1 eV too narrow, and can close."], "values": {"surface_energy_J_per_m2": 0.64, "ionisation_energy_eV": 5.01, "electron_affinity_eV": 3.48, "ionisation_energy_hse06_eV": 5.52, "electron_affinity_hse06_eV": 3.33, "gap_at_face_eV": 1.17, "filled_surface_states_above_valence_top_eV": 0.36, "tensile_surface_stress_averaged_over_directions_N_per_m": -0.4, "outer_atoms_move_out_from_slab_middle_A": {"Ca": -0.8, "S": -0.01, "Cu": -0.33}}, "structure": {"cell": {"a": 3.844, "b": 12.569, "c": 10.254}, "sites": [["Ca", "4c", 0, 0.246, 0.25], ["Y", "4a", 0, 0, 0], ["Cu", "4c", 0, 0.5231, 0.25], ["S", "4c", 0, 0.9144, 0.25], ["S", "8f", 0, 0.3599, 0.5764]], "relaxed_in": "r²SCAN", "starting_structure": "a calculated one, made by putting other elements into a structure from the Materials Project or the Crystallography Open Database and relaxing it with the learned potential PET-OMat", "slab": {"atoms": 72, "thickness_A": 30.8, "surface_cell": {"a": 3.84, "b": 12.57, "gamma": 90.0}}}, "ground_state": {"method": "r²SCAN", "program": "dft", "energy_above_hull_meV_per_atom": 0, "magnetic_order": "none"}, "run_times": {"this_property": ["The learned potential PET-OMat, first guess at the structure, which DFT may not use (12 atoms): 12 s on 4 vCPUs (AMD EPYC).", "The learned potential PET-OMat, screening and relaxations of candidate slabs, 3 runs (at most 128 atoms): from 55 s (1 face) to 7.3 min (14 faces) on 16 vCPUs (AMD EPYC), summing to 9.2 min.", "r²SCAN relaxation in a fixed cell, 6 runs (cell with vacuum): from 18 s (24 atoms, 10 k-points, 6 steps) to 95 s (72 atoms, 12 k-points, 9 steps) on 16 vCPUs (AMD EPYC), summing to 4.5 min.", "r²SCAN single point, 6 runs: from 12 s (24 atoms, 96 k-points) to 75 s (72 atoms, 24 k-points, cell with vacuum) on 16 vCPUs (AMD EPYC), summing to 3.6 min.", "r²SCAN single point, 6 runs: from 14 s (12 atoms, 48 k-points) to 47 s (36 atoms, 12 k-points, cell with vacuum) on 4 vCPUs (AMD EPYC), summing to 3.2 min.", "r²SCAN single point with band energies, 3 runs (bands at 21 k-points, cell with vacuum): from 41 s (36 atoms, 12 k-points) to 3.0 min (72 atoms, 24 k-points) on 16 vCPUs (AMD EPYC), summing to 5.4 min.", "r²SCAN single point with band energies (12 atoms, 48 k-points, bands at 1 k-point): 7 s on 4 vCPUs (AMD EPYC).", "HSE06 single point with band energies (12 atoms, 48 k-points, bands at 1 k-point): 24 s on 16 vCPUs (AMD EPYC).", "HSE06 single point, 3 runs (cell with vacuum): from 51 s (36 atoms, 5 k-points) to 3.2 min (48 atoms, 10 k-points) on 16 vCPUs (AMD EPYC), summing to 5.0 min.", "Together these used 7.7 vCPU-hours.", "These runs were for 3 cuts of its faces together."]}}